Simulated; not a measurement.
{"formula": "B4C", "space_group": "Cm", "property": "relaxed structure and ground state", "method": {"name": "B3LYP", "program": "dft", "in_general": "The crystal is relaxed with density functional theory in a plane-wave PAW code, using B3LYP, a hybrid functional that was fitted to molecules, with a fifth of exact exchange, with spin. DFT starts from a learned potential's guess (PET-MAD or PET-OMat) where that lies near the starting structure, and from the starting structure too where the guess goes far. A few collinear magnetic orders are tried wherever a moment survives, and the relaxation keeps the starting symmetry unless such an order lowers it. All this is at 0 K, for perfectly ordered crystals, without zero-point energy, spin–orbit coupling, a Hubbard U or long-range dispersion forces. Here r²SCAN relaxes each crystal first and searches its magnetic orders. B3LYP then relaxes it again on a coarser k-mesh, and its energy is corrected to the usual mesh by the change that r²SCAN shows between the two. In HSE06, where we tested it, that leaves an error of about 2 meV per atom in an insulator, and up to 20 in a metal. Where both functionals give a crystal no moments and a gap of over 0.15 eV, and r²SCAN shows that the coarser mesh displaces its structure, that is corrected in the same way.", "caveats": ["Real boron carbide has mostly B₁₁C icosahedra and C–B–C chains, and is rhombohedral because the C takes different places in different icosahedra. In this ordered monoclinic model it always takes the same."]}, "structure": {"cell": {"a": 8.761, "b": 5.606, "c": 5.06, "beta": 118.92}, "sites": [["B", "2a", 0, 0, 0], ["B", "2a", 0.1859, 0, 0.6562], ["B", "2a", 0.3841, 0, 0.6309], ["B", "2a", 0.6943, 0, 0.8097], ["B", "4b", 0.0251, 0.1623, 0.3231], ["B", "4b", 0.133, 0.2561, 0.1192], ["B", "4b", 0.2514, 0.2537, 0.5135], ["B", "4b", 0.3573, 0.161, 0.3052], ["C", "2a", 0.1965, 0, 0.9944], ["C", "2a", 0.5742, 0, 0.9243], ["C", "2a", 0.8163, 0, 0.7009]], "relaxed_in": "B3LYP", "starting_structure": "a calculated one from the Materials Project", "before_relaxation": {"space_group": "Cm", "cell": {"a": 8.755, "b": 5.594, "c": 5.046, "beta": 118.8}, "sites": [["B", "2a", 0, 0, 0], ["B", "2a", 0.1852, 0, 0.6566], ["B", "2a", 0.3833, 0, 0.631], ["B", "2a", 0.6939, 0, 0.8082], ["B", "4b", 0.0248, 0.1625, 0.3239], ["B", "4b", 0.1327, 0.2569, 0.1184], ["B", "4b", 0.2509, 0.2544, 0.5141], ["B", "4b", 0.3566, 0.161, 0.3039], ["C", "2a", 0.1964, 0, 0.9943], ["C", "2a", 0.5729, 0, 0.9228], ["C", "2a", 0.8176, 0, 0.7012]]}}, "values": {"volume_Å3_per_atom": 7.25, "density_g_per_cm3": 2.53, "formation_energy_eV_per_atom": -0.135, "band_gap_eV": 4.4, "least_direct_gap_eV": 4.78, "magnetic_order": "none"}, "notes_on_the_results": {"notes": ["Relaxed B₄C: space group Cm, 15 atoms in the primitive cell, 7.25 Å³ per atom, 2.53 g/cm³", "Neighbours: B1 and B6 have 2 C at 1.59 to 1.76 Å and 4 B at 1.75 to 1.80 Å. B2, B3 and B7 have 1 C at 1.61 to 1.67 Å and 5 B at 1.75 to 1.83 Å. B4 has 2 C at 1.42 and 1.43 Å (179° apart). B5 has 6 B at 1.74 to 1.83 Å. B8 has 5 B (1 at 1.74, 2 at 1.79 and 2 at 1.80 Å) and 1 C at 1.77 Å. C1 has 6 B at 1.67 to 1.77 Å. C2 has 4 B (1 at 1.43, 1 at 1.61 and 2 at 1.62 Å). C3 has 4 B (1 at 1.42, 1 at 1.59 and 2 at 1.61 Å).", "Formation energy: −0.135 eV per atom, from α-rhombohedral B (space group R-3m) and graphite (space group P6_3/mmc).", "Magnetism: no moments.", "r²SCAN had relaxed the crystal to 7.22 Å³ per atom.", "Band gap (B3LYP): 4.40 eV, indirect, from the zone-boundary point k = (1, 0, 0) to the zone-boundary point k = (0, 0, 0.5). The least direct gap is 4.78 eV, at the zone-boundary point k = (0, 0, 0.5). On this structure r²SCAN's gap is 3.27 eV, from the zone-boundary point k = (1, 0, 0) to the zone-boundary point k = (1, 0, −0.5), and its least direct gap is 3.53 eV. Here k is in the reciprocal axes of the conventional cell."]}, "run_times": {"this_calculation": ["The learned potential PET-MAD, first guess at the structure, which DFT may not use (15 atoms): 10 s on 4 vCPUs (AMD EPYC).", "r²SCAN single point, 2 runs (15 atoms): 2 s (3×3×3 k-mesh) and 24 s (80 k-points, spin-polarised) on 4 vCPUs (Intel Xeon).", "r²SCAN single point, 2 runs (15 atoms, 392 k-points): 4 to 22 s each on 16 vCPUs (Intel Xeon).", "r²SCAN relaxation (15 atoms, 80 k-points, 6 steps): 49 s on 4 vCPUs (Intel Xeon).", "B3LYP relaxation (15 atoms, 3×3×3 k-mesh, 6 steps): 32 s on 16 vCPUs (Intel Xeon).", "r²SCAN single point with band energies (15 atoms, 80 k-points, bands at 151 k-points): 5 s on 16 vCPUs (AMD EPYC).", "r²SCAN single point with band energies (15 atoms, 80 k-points, bands at 22 k-points): 5 s on 4 vCPUs (Intel Xeon).", "B3LYP single point with band energies (15 atoms, 60 k-points, bands at 4 k-points): 37 s on 16 vCPUs (AMD EPYC).", "Together these used 33 vCPU-minutes."]}}